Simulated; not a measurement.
{"formula": "AlSiCN", "space_group": "P3m1", "property": "large polarons", "method": {"name": "r²SCAN, by Fröhlich's model and Feynman's solution of it, from the band masses, the Born charges and the vibrations at Γ", "program": "dft", "known_error": "In our tests on six simple semiconductors and halides, the electrons' coupling lay within 20% of the value that follows from measurements in five (listed by Devreese, arXiv:cond-mat/0004497) and was half of it in CuCl (whose measured phonon we took from memory), and holes, edges of d or f bands and compounds of Pb, Bi or Po weren't tested."}, "notes": ["Masses are in electron masses, at the polar phonons' energy from each band edge, and α is the Fröhlich coupling. The model leaves out short-range forces, which can trap a carrier whatever its α.", "Here k is in the reciprocal vectors of the cell that is given.", "The remaining notes are on the crystal's structure and ground state.", "The gap in r²SCAN is typically 20 to 30% too narrow, by our tests."], "values": {"electron_frohlich_coupling": null, "electron_polaron_binding_meV": null, "electron_polaron_mass_m_e": null, "hole_frohlich_coupling": 0.904, "hole_polaron_binding_meV": 105, "hole_polaron_mass_m_e": 1.3, "mean_longitudinal_polar_phonon_meV": 115}, "structure": {"cell": {"a": 3.091, "c": 5.022}, "sites": [["Al", "1a", 0, 0, 0], ["Si", "1b", "1/3", "2/3", 0.4894], ["C", "1a", 0, 0, 0.6011], ["N", "1b", "1/3", "2/3", 0.1293]], "relaxed_in": "r²SCAN", "starting_structure": "a calculated one from the Materials Project"}, "ground_state": {"method": "r²SCAN", "program": "dft", "energy_above_hull_meV_per_atom": 38, "magnetic_order": "none"}, "notes_on_the_results": {"notes": ["ε∞ is 5.36 and ε₀ is 9.41, and 1/ε∞ − 1/ε₀, as a mean over directions, is 0.0802. The longitudinal polar modes that screen most lie between 97 and 122 meV.", "Electrons, at K: the conductivity mass is 0.43, and α uses ⟨√m⟩² = 0.44. Summed over the polar modes, α is 0.57, and with a mean phonon of 115 meV the length √(ħ/2mω) is 8.7 Å. The polaron is bound by 66.6 meV, and its mass is 0.48. None of these numbers for the electrons counts as a value, since in r²SCAN another valley at a point near k = (0.5, 0, 0.36), or a flat stretch of the band, lies within 0.05 eV of their edge, and the model leaves that out.", "Holes, at Γ: the conductivity mass is 1.1, and α uses ⟨√m⟩² = 1.0, over 2 bands. Summed over the polar modes, α is 0.90, and with a mean phonon of 115 meV the length √(ħ/2mω) is 5.7 Å. That is only a few atomic spacings, so the model's values are rough. The polaron is bound by 105 meV, and its mass is 1.3. With the band's anisotropy, the coupling is taken to add to the polaron's mass as α = 1.05 would in a round band. By direction and band, the masses run from about 0.26 to 4.8 or more, so one mass stands for them only roughly."]}, "run_times": {"this_property": ["r²SCAN DFPT Γ-point phonons, permittivity and Born charges with their ground state (4 atoms, 243 k-points, further k-points of its own for the field's response): 14 s on 4 vCPUs (AMD EPYC).", "r²SCAN single point with band energies, 3 runs (4 atoms, 243 k-points): from 6 s (bands at 15 k-points) to 8 s (bands at 56 k-points) on 4 vCPUs (AMD EPYC), summing to 21 s.", "Together these used 2.3 vCPU-minutes."]}}